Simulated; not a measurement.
{"formula": "BaAgSe2", "space_group": "P4/mmm", "property": "electric field gradients and quadrupole couplings", "method": {"name": "r²SCAN+rVV10", "program": "dft", "known_error": "In our tests on 74 crystals, 83 quadrupole couplings of various elements lay typically 10% from the measured ones, and within 25% four times in five, though small ones can be far off."}, "notes": ["The gradients are for atoms at rest. Vzz is the tensor's principal value of largest size. A coupling is the size of eQVzz/h, for the isotope's tabulated quadrupole moment Q (Stone, IAEA, INDC(NDS)-0833, 2021)."], "caution": "Some of these results are doubtful; see the notes after them.", "values": {"sites": {"Ag": {"Vzz_1e21_V_per_m2": 6.84, "asymmetry": 0.0}, "Ba": {"Vzz_1e21_V_per_m2": -3.29, "asymmetry": 0.0, "Vzz_axis": "along c", "isotope": "137Ba", "quadrupole_coupling_size_MHz": 18.8, "highest_NQR_line_MHz": 9.39}, "Se": {"Vzz_1e21_V_per_m2": 36.6, "asymmetry": 0.03}}}, "structure": {"cell": {"a": 5.186, "c": 4.306}, "sites": [["Ag", "1a", 0, 0, 0], ["Ba", "1d", 0.5, 0.5, 0.5], ["Se", "2f", 0, 0.5, 0]], "relaxed_in": "r²SCAN+rVV10", "starting_structure": "a calculated one from the Alexandria database"}, "ground_state": {"method": "r²SCAN+rVV10", "program": "dft", "energy_above_hull_meV_per_atom": 74, "magnetic_order": "none"}, "notes_on_the_results": {"notes": ["At Ag and Se, a coarser mesh of k-points may change the gradient by up to a quarter, or by 0.04 × 10²¹ V/m² where it is small.", "The remaining notes are on the crystal's structure and ground state.", "The crystal's relaxation began in space group P4mm with 4 atoms in the primitive cell, and ended within 0.03 Å of the higher symmetry of space group P4/mmm."]}, "run_times": {"this_property": ["r²SCAN+rVV10 single point with electric field gradients, 2 runs (4 atoms): 8 s (3,328 k-points) and 38 s (8,550 k-points) on 16 vCPUs."]}}